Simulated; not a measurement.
{"material": "amorphous Ta₅₂Ge₂₇Pb₂₁ oxide", "family": "optical oxide films and glasses", "design": {"base": "Ta", "second": "Ge", "second_percent": 27, "third": "Pb", "third_percent": 21, "fourth": null, "fourth_percent": 0}, "nominal_atomic_percent": {"Ge": 8.85, "O": 67.21, "Pb": 6.89, "Ta": 17.05}, "method": "One cell of this glass, which learned potentials quenched from the melt and DFT then relaxed. One cell's values scatter about the glass's. Springs kept the hot anions from pairing. So fast a quench leaves more disorder than a real glass has, and the composition may really crystallise or unmix. VASP then calculated the cells in r²SCAN+rVV10 at one k-point, without spin. A cell counts as relaxed if no force is over 0.15 eV/Å. A learned potential proposes how the ions follow a strain or a field, and directions in which it slides are pinned. That can leave one cell's modulus a fifth too high. The moduli are Voigt's averages, an upper bound. Neighbours are counted within 1.32 times the cation's usual distance to its three nearest anions, and their means are over the cations. The mean bond length averages each kind of bond's median. The formation energy is from the elements' crystals and molecules, whose runs had their own cutoff and k-meshes, with no correction. The electrons' responses are plain r²SCAN's. The spectrum is of independent electrons on a finer mesh, with the empty bands raised by HSE06's shift. Tauc's line is fitted where α is 30,000 to 200,000 per cm, and no gap is given where it ends well below the cells' lowest transitions. The index is at 633 nm, from ε∞ in a finite field, with that spectrum's dispersion.", "check_against_measurements": {"summary": "Against measurements on dense films and bulk glasses of oxides and oxynitrides, this method's mean error, and its root-mean-square error in a change, were: density 1% low and 5% (45 cases); Young's modulus 18% low and 21% (29 cases); index 1% high and 3% (34 cases); dielectric constant κ 3% low and 37% (76 cases); Tauc gap 13% low and 23% (31 cases, and 1 with no value). Over amorphous materials of all sorts, they were 1% high and 2% for 50 bond lengths, and 1% high and 13% for 53 coordination numbers. No formation energy or thermal conductivity was compared.", "properties": {"density": {"bar": "met", "least_change_taken_as_resolved": "12%"}, "Young's modulus": {"bar": "missed, with an error in a change of 21% (23% among films), against a bar of 11% and 64% for predicting no change", "least_change_taken_as_resolved": "26%"}, "refractive index": {"bar": "missed, with an error in a change of 4.1% among films, against a bar of 3.5% and 19% for predicting no change", "least_change_taken_as_resolved": "7%"}, "dielectric constant κ": {"bar": "missed, with an error in a change of 37% (45% among films), against a bar of 15% and 90% for predicting no change", "least_change_taken_as_resolved": "57%"}, "Tauc gap": {"bar": "missed, with an error in a change of 23%, against a bar of 9% and 39% for predicting no change", "least_change_taken_as_resolved": "26%"}, "mean bond length": {"bar": "missed, with an error in a change of 2.7% among films, against a bar of 2% and 22% for predicting no change", "least_change_taken_as_resolved": "4%"}, "mean coordination number": {"bar": "missed, with an error in a change of 13% (15% among films), against a bar of 10% and 69% for predicting no change", "least_change_taken_as_resolved": "17%"}}}, "atoms_in_the_cell": {"Ge": 9, "O": 70, "Pb": 7, "Ta": 18}, "density_g_per_cm3": 7.122, "youngs_modulus_gpa": 69.152, "mean_coordination": 5.353, "mean_bond_length_angstrom": 2.064, "formation_energy_ev_per_atom": -2.48, "bulk_modulus_gpa": 49.487, "shear_modulus_gpa": 27.288, "failures": [], "structure_from_the_learned_potential": {"cubic_cell_side_angstrom": 11.518, "positions_angstrom": {"Ge": [[5.798, 10.963, 9.113], [6.211, 11.083, 2.494], [10.657, 5.788, 2.566], [10.274, 8.51, 4.395], [2.262, 0.757, 8.958], [5.558, 6.267, 5.57], [3.007, 7.615, 1.478], [3.026, 5.553, 3.902], [1.019, 9.882, 1.129]], "O": [[1.37, 7.681, 9.276], [11.251, 6.273, 10.977], [5.15, 7.97, 5.434], [2.48, 6.995, 11.5], [9.118, 11.342, 0.493], [4.861, 9.578, 8.455], [3.548, 1.551, 4.841], [7.287, 9.571, 6.548], [4.149, 10.574, 6.047], [7.369, 10.625, 9.814], [8.209, 2.983, 5.602], [8.331, 9.301, 1.796], [3.731, 4.4, 9.262], [0.202, 3.643, 0.06], [3.254, 1.077, 7.593], [1.15, 5.041, 8.904], [0.779, 5.376, 2.189], [2.431, 8.537, 6.992], [7.605, 7.715, 8.539], [2.51, 3.939, 3.428], [3.751, 7.042, 9.032], [4.638, 0.248, 2.172], [4.776, 0.006, 10.454], [7.086, 5.812, 0.634], [2.034, 10.568, 9.018], [8.907, 5.182, 6.502], [5.219, 2.913, 6.834], [6.072, 9.712, 3.622], [0.371, 9.336, 11.134], [2.745, 4.558, 11.39], [5.986, 5.517, 9.757], [9.982, 1.082, 3.462], [10.376, 7.759, 8.367], [6.224, 10.397, 0.838], [9.393, 8.718, 10.646], [9.623, 5.168, 1.301], [0.274, 8.715, 5.206], [1.619, 8.511, 2.103], [3.664, 6.326, 2.438], [9.461, 10.003, 4.067], [0.729, 1.593, 8.578], [10.093, 4.93, 4.006], [10.3, 7.461, 2.974], [9.614, 10.264, 7.727], [5.588, 5.647, 7.164], [4.532, 5.154, 4.697], [9.342, 7.847, 5.755], [4.322, 8.788, 1.576], [2.089, 6.686, 4.777], [9.078, 1.622, 7.665], [6.108, 0.327, 5.163], [8.673, 3.34, 11.424], [10.257, 3.729, 9.128], [11.314, 10.568, 2.1], [7.639, 0.446, 2.803], [7.433, 3.817, 8.393], [3.235, 2.609, 1.204], [5.386, 2.671, 9.682], [10.917, 3.479, 6.651], [8.913, 5.828, 10.142], [7.086, 6.056, 4.7], [3.535, 9.234, 10.698], [5.69, 3.368, 0.654], [2.781, 1.804, 10.272], [0.754, 2.308, 2.365], [2.378, 10.967, 0.906], [6.81, 8.184, 11.268], [5.962, 0.461, 7.753], [2.034, 3.493, 6.703], [7.575, 3.984, 2.964]], "Pb": [[0.705, 6.963, 6.733], [4.671, 2.477, 3.042], [2.458, 9.027, 4.71], [9.912, 0.369, 9.265], [1.307, 2.202, 4.688], [6.552, 7.727, 2.131], [8.525, 0.627, 5.491]], "Ta": [[1.548, 3.648, 1.514], [10.17, 4.523, 10.954], [8.841, 8.643, 7.406], [5.763, 9.852, 5.517], [9.518, 11.174, 2.48], [2.532, 5.939, 9.921], [8.079, 9.812, 11.506], [11.109, 7.901, 10.137], [8.39, 4.649, 4.746], [4.005, 3.101, 10.918], [3.102, 8.892, 8.725], [0.738, 3.434, 7.923], [7.288, 6.721, 10.143], [4.155, 10.452, 0.403], [7.379, 4.077, 1.093], [9.052, 3.501, 7.53], [4.66, 1.128, 6.345], [5.536, 4.085, 8.329]]}}, "structure_relaxed_by_dft": {"cubic_cell_side_angstrom": 11.475, "positions_angstrom": {"Ge": [[5.8, 10.939, 9.05], [6.174, 11.067, 2.52], [10.62, 5.774, 2.543], [10.229, 8.499, 4.356], [2.259, 0.737, 8.937], [5.507, 6.256, 5.565], [3.008, 7.597, 1.505], [2.964, 5.523, 3.892], [1.01, 9.854, 1.129]], "O": [[1.382, 7.636, 9.271], [11.262, 6.205, 10.958], [5.076, 7.956, 5.403], [2.526, 6.962, 0.003], [9.112, 11.306, 0.489], [4.863, 9.539, 8.409], [3.498, 1.565, 4.817], [7.255, 9.514, 6.508], [4.086, 10.574, 6.046], [7.369, 10.604, 9.775], [8.205, 2.982, 5.597], [8.279, 9.296, 1.831], [3.744, 4.373, 9.248], [0.188, 3.571, 0.064], [3.304, 1.127, 7.63], [1.168, 5.01, 8.849], [0.781, 5.331, 2.16], [2.426, 8.451, 6.958], [7.572, 7.686, 8.51], [2.482, 3.905, 3.395], [3.764, 6.999, 9.007], [4.594, 0.268, 2.194], [4.756, 0.023, 10.384], [7.085, 5.817, 0.64], [2.011, 10.507, 8.929], [8.853, 5.197, 6.513], [5.237, 2.93, 6.771], [6.05, 9.674, 3.621], [0.343, 9.31, 11.091], [2.7, 4.5, 11.354], [5.994, 5.489, 9.736], [9.97, 1.117, 3.496], [10.352, 7.75, 8.331], [6.202, 10.426, 0.831], [9.328, 8.613, 10.657], [9.571, 5.132, 1.29], [0.246, 8.749, 5.211], [1.587, 8.468, 2.101], [3.688, 6.315, 2.469], [9.403, 9.997, 4.066], [0.735, 1.575, 8.505], [10.075, 4.949, 4.013], [10.28, 7.465, 2.917], [9.564, 10.226, 7.645], [5.615, 5.649, 7.163], [4.433, 5.133, 4.763], [9.288, 7.782, 5.691], [4.311, 8.787, 1.582], [1.973, 6.673, 4.687], [9.08, 1.603, 7.646], [6.042, 0.34, 5.085], [8.648, 3.299, 11.363], [10.261, 3.719, 9.07], [11.281, 10.549, 2.124], [7.61, 0.489, 2.785], [7.428, 3.776, 8.396], [3.264, 2.59, 1.216], [5.366, 2.611, 9.619], [10.882, 3.474, 6.584], [8.915, 5.824, 10.097], [7.021, 6.039, 4.666], [3.512, 9.211, 10.655], [5.702, 3.378, 0.636], [2.729, 1.779, 10.277], [0.773, 2.214, 2.325], [2.36, 10.951, 0.902], [6.745, 8.182, 11.25], [6.002, 0.423, 7.643], [2.05, 3.494, 6.612], [7.565, 3.97, 2.973]], "Pb": [[0.679, 6.904, 6.669], [4.684, 2.504, 3.046], [2.428, 9.03, 4.705], [9.893, 0.337, 9.241], [1.23, 2.138, 4.628], [6.525, 7.688, 2.2], [8.482, 0.577, 5.537]], "Ta": [[1.549, 3.592, 1.494], [10.139, 4.478, 10.894], [8.808, 8.585, 7.354], [5.705, 9.831, 5.519], [9.486, 11.183, 2.486], [2.523, 5.911, 9.902], [8.037, 9.782, 0.012], [11.064, 7.84, 10.114], [8.358, 4.653, 4.74], [4.009, 3.065, 10.879], [3.104, 8.834, 8.694], [0.766, 3.416, 7.849], [7.274, 6.717, 10.136], [4.148, 10.437, 0.405], [7.396, 4.077, 1.099], [9.037, 3.496, 7.492], [4.63, 1.158, 6.296], [5.542, 4.065, 8.307]]}}, "run_times": ["melt and quench on the learned potential PET-MAD-S 1.6 (with VASP's single points, to correct its pressure), 6 runs (97 to 104 atoms): 6,220 to 12,089 s each on 4 vCPUs (AMD EPYC, Intel Xeon).", "r²SCAN+rVV10 relaxation in VASP, 6 runs (97 to 104 atoms): 1,421 to 7,437 s each on 16 vCPUs (AMD EPYC, Intel Xeon).", "r²SCAN response to a field in VASP, 4 runs (97 to 104 atoms): 2,413 to 4,339 s each on 16 vCPUs (AMD EPYC).", "r²SCAN+rVV10 force constants in VASP, 4 runs (97 to 104 atoms): 1,417 to 1,816 s each on 16 vCPUs (AMD EPYC).", "r²SCAN+rVV10 elastic constants in VASP, 5 runs (97 to 104 atoms): 2,643 to 6,429 s each on 16 vCPUs (AMD EPYC, Intel Xeon).", "HSE06 levels in VASP, 4 runs (97 to 104 atoms): 402 to 882 s each on 16 vCPUs (AMD EPYC).", "r²SCAN optical spectrum in VASP, 4 runs (97 to 104 atoms): 1,239 to 1,542 s each on 16 vCPUs (AMD EPYC).", "r²SCAN response to a field in VASP (again, by damped steps, as the Born charges had missed their sum rule), 3 runs (97 to 104 atoms): 4,356 to 5,672 s each on 16 vCPUs (AMD EPYC, Intel Xeon).", "r²SCAN+rVV10 elastic constants in VASP, with no result: 2,916 s on 16 vCPUs (AMD EPYC)."]}